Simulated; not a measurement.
{"formula": "Sc6SnAs2S3", "space_group": "C2/m", "property": "optical response and colour of a metal", "method": {"name": "r²SCAN", "program": "dft", "known_error": "In our tests on 21 metals, its reflectance near 633 nm missed the measured one by 4 percentage points in the median, but by 19 to 28 in copper, TiN and AuAl₂, and in an earlier test by 38 in VN."}, "notes": ["The spectrum is that of independent particles, without local fields or spin–orbit coupling. The free electrons' damping isn't calculated, but taken as 0.1 eV. The transitions between bands are smeared by 0.1 eV, and their lifetimes, which would smooth peaks and dips, are left out.", "A reflectance is a flat surface's at normal incidence, and the colour is that of its mirror reflection in daylight. They and ε are means over polarisations. The film is free-standing and has that mean ε, and the sunlight is AM1.5G. The sphere is far smaller than the wavelength, and a value for a range is a mean over photon energy.", "The lowest plasmon is taken as the first energy at which ε₁ rises through zero with an ε₂ under 2, or under 5 if that zero is sharp. The strongest peak of energy loss can lie far higher. Over 8 eV ε₁ often grazes zero, so the plasmon can be many eV wide, and another zero could have counted. Its energy hasn't been tested against measurement."], "values": {"unscreened_plasma_energy_of_free_electrons_eV": 3.8, "least_unscreened_plasma_energy_over_polarisations_eV": 3.65, "polarisation_of_plasmon_and_onset": "none, as they are those of the mean ε", "lowest_plasmon_eV": 17.79, "interband_onset_eV": null, "reflectance_percent": {"450 nm": 35, "550 nm": 38, "633 nm": 39, "650 nm": 38}, "permittivity_at_633_nm": {"ε1": 5.0, "ε2": 11}, "interband_ε2": {"0.5 eV": 19, "0.75 eV": 11, "1 eV": 9.2, "1.25 eV": 8.5, "1.5 eV": 9.4, "2 eV": 11, "3 eV": 8.3, "5 eV": 7.7}, "colour_CIELAB": {"L*": 68, "a*": -1, "b*": 3, "C*": 4}, "sunlight_absorbed_by_an_opaque_piece_percent": 57, "daylight_through_a_10_nm_film_percent": 39, "width_of_hyperbolic_range_eV": 0.0, "absorption_of_a_small_sphere_in_water_um2_per_um3": {"400 to 700 nm": 18, "700 to 1350 nm": 11}, "mean_interband_ε2_from_800_to_2500_nm": 11}, "structure": {"cell": {"a": 16.765, "b": 3.802, "c": 7.722, "beta": 103.6}, "sites": [["Sc", "4i", 0.1692, 0, 0.5825], ["Sc", "4i", 0.1726, 0, 0.0865], ["Sc", "4i", 0.499, 0, 0.2677], ["Sn", "2a", 0, 0, 0], ["As", "4i", 0.3335, 0, 0.6667], ["S", "2c", 0, 0, 0.5], ["S", "4i", 0.333, 0, 0.1693]], "relaxed_in": "r²SCAN", "starting_structure": "a calculated one from the Alexandria database"}, "ground_state": {"method": "r²SCAN", "program": "dft", "energy_above_hull_meV_per_atom": 63, "magnetic_order": "none"}, "notes_on_the_results": {"notes": ["The free electrons' plasma energy is 3.80 eV (3.9 nearly perpendicular to the bc plane, 3.8 along b and 3.7 at 7° from c). The mean ε₁ first rises through zero at 1.19 eV, but with an ε₂ of 9.3 that is too damped to count as a plasmon. The lowest zero that is sharp, or has little loss, is the plasmon at 17.79 eV.", "Up to 8 eV, the mean ε₂ of the transitions between bands has a local peak of 11 at 2.0 eV. It is already over 1 at 0.3 eV, the lowest energy that is looked at, so no onset is given. A clear window, in which it stays under 1 just above the plasmon, is looked for only where the plasmon lies under 5 eV.", "At 633 nm, depending on the polarisation, the reflectance runs from 36 to 40%, a contrast of 4 points.", "The absorption of a small sphere of it in water has no strong, clear peak between 0.5 and 5 eV, but rises to 44 μm² per μm³ by 5 eV. The sphere's plasmon needs ε₁ near −3.5 and a small ε₂.", "From 5.57 eV to 6.74 eV, ε₁ is negative for one polarisation and positive for another, and that is the widest of several such stretches. But to count as hyperbolic it has to be larger in size than ε₂ in both, and no such range is 0.05 eV wide. Within that stretch it comes nearest at 5.84 eV, where ε is −0.59 + 6.8i along b and 1.7 + 6.4i at 36° from a."]}, "run_times": {"this_property": ["r²SCAN single point with independent-particle optics (12 atoms, 288 k-points, 144-point k-mesh for the optics, 164 bands, k·p interpolation between the k-points): 74 s on 16 vCPUs (AMD EPYC)."]}}